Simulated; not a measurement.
{"formula": "LaAuZnP2", "space_group": "P3m1", "property": "refractive index and optical absorption", "method": {"name": "r²SCAN by independent particles, moved to HSE06's gap, without excitons, local fields, phonons or spin–orbit coupling", "program": "dft"}, "notes": ["The remaining notes are on the crystal's structure and ground state.", "The ground state's two gaps alone don't show whether spin–orbit coupling has inverted the bands."], "caution": "Some of these results are doubtful; see the notes after them.", "structure": {"cell": {"a": 4.189, "c": 6.857}, "sites": [["La", "1a", 0, 0, 0], ["Au", "1b", "1/3", "2/3", 0.3318], ["Zn", "1c", "2/3", "1/3", 0.6159], ["P", "1b", "1/3", "2/3", 0.7302], ["P", "1c", "2/3", "1/3", 0.2534]], "relaxed_in": "r²SCAN", "starting_structure": "a calculated one, made by putting other elements into a structure from the Materials Project or the Crystallography Open Database and relaxing it with the learned potential PET-OMat"}, "values": {"refractive_index_at_589_nm": null, "onset_of_direct_absorption_at_1_per_μm_eV": null}, "ground_state": {"method": "r²SCAN", "program": "dft", "energy_above_hull_meV_per_atom": 36, "magnetic_order": "none"}, "notes_on_the_results": {"notes": ["The unshifted direct gap is under 0.15 eV. The dipoles grow as one over that gap, and a shift doesn't shrink them, so the absorption near the edge can be far too high. So none of the figures in these notes is given as a value.", "Optical spectrum by independent particles, in the DFT code with r²SCAN, without excitons, local fields, phonons or spin–orbit coupling. Every transition is moved up by 0.32 eV, which makes the least direct gap 0.45 eV, as in HSE06. The band gap in HSE06 is 0.23 eV, and without phonons nothing is absorbed between the two.", "The transition across r²SCAN's least direct gap, at Γ, is weak: its Kane energy 2|p|²/m is 0.02 eV, as a mean over polarisations (0.03 across c and 0.00 along c). That is summed over the 2 transitions within about 0.03 eV of the lowest. The first one at that point whose mean Kane energy is 1 eV or more lies 1.03 eV higher.", "Averaged over polarisations, absorption reaches 1 per μm (10⁴ cm⁻¹) at 0.46 eV, which is 0.23 eV above the band gap of 0.23 eV, and 10 per μm at 1.53 eV. At 589 nm (2.10 eV) it is 42 per μm.", "Some polarisation reaches 1 per μm at 0.45 eV, and at 0.56 eV all of them do, a spread of 0.10 eV. By axis, it is first reached at 0.45 eV across c and 0.56 eV along c.", "Up to 7 eV, the mean ε₂ has peaks of 6.3 at 0.9 eV and 17 at 1.9 eV.", "With the ions held, the mean permittivity is 19.54 in the static limit, for a long-wave index of 4.42 and a birefringence of 0.563. At 589 nm the mean refractive index is 4.25 (4.12 across c and 4.51 along c), with a birefringence of 0.391. That photon's energy lies above the direct gap, so the index there is the real part of a complex one, and can change fast with the wavelength. The mean index doesn't rise from 656 nm to 486, where it is 4.63 and 3.84, so it has no Abbe number.", "Sunlight (AM1.5G) offers 69.0 mA/cm² above the band gap of 0.23 eV, of which a film 500 nm thick on a mirror, with no reflection at its front, absorbs 66.4 by direct transitions. With only the radiative loss of a perfect absorber with that gap, the film's efficiency would be 2.4%.", "The shift exceeds the gap that it corrects, so the strength of the absorption near the edge is uncertain. If p, d or f levels of Au form a band edge, spin–orbit coupling mixes them, which can brighten a weak or forbidden transition, though not one that parity forbids, and can shrink the spread between polarisations. r²SCAN misplaces the f levels of La, so the transitions from or to them are unreliable.", "The remaining notes are on the crystal's structure and ground state.", "In r²SCAN, a gap as narrow as this crystal's is often half the real one, or less."], "on_the_method": {"known_error": "Our tests don't cover a spectrum that fails its checks."}}, "run_times": {"this_property": ["HSE06 single point with band energies, 2 runs (5 atoms, 196 k-points): 22 s (bands at 2 k-points) and 22 s (bands at 4 k-points) on 16 vCPUs (AMD EPYC).", "r²SCAN single point with independent-particle optics, 2 runs (5 atoms, 375 k-points): 13 s (1 k-point for the optics, 19 empty bands) and 3.9 min (33 empty bands) on 4 vCPUs (AMD EPYC).", "Together these used 28 vCPU-minutes."]}}